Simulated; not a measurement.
{"formula": "Cu2CdGeS4", "space_group": "Pmn2_1", "property": "relaxed structure and ground state", "method": {"name": "r²SCAN", "program": "dft", "in_general": "The crystal is relaxed with density functional theory in a plane-wave PAW code, using r²SCAN, a meta-GGA functional, with spin. DFT starts from a learned potential's guess (PET-MAD or PET-OMat) where that lies near the starting structure, and from the starting structure too where the guess goes far. A few collinear magnetic orders are tried wherever a moment survives, and the relaxation keeps the starting symmetry unless such an order lowers it. All this is at 0 K, for perfectly ordered crystals, without zero-point energy, spin–orbit coupling, a Hubbard U or long-range dispersion forces."}, "values": {"volume_Å3_per_atom": 19.79, "density_g_per_cm3": 4.62, "formation_energy_eV_per_atom": -0.521, "cohesive_energy_eV_per_atom": 3.59, "band_gap_eV": 0.81, "least_direct_gap_eV": 0.81, "magnetic_order": "none"}, "structure": {"cell": {"a": 7.698, "b": 6.536, "c": 6.293}, "sites": [["Cu", "4b", 0.2494, 0.172, 0], ["Cd", "2a", 0, 0.3423, 0.498], ["Ge", "2a", 0, 0.6776, 0.9958], ["S", "2a", 0, 0.3451, 0.9027], ["S", "2a", 0, 0.7047, 0.3523], ["S", "4b", 0.2304, 0.8449, 0.863]], "relaxed_in": "r²SCAN", "starting_structure": "a measured one from the Crystallography Open Database", "before_relaxation": {"space_group": "Pmn2_1", "cell": {"a": 7.692, "b": 6.555, "c": 6.299}, "sites": [["Cu", "4b", 0.248, 0.176, 0], ["Cd", "2a", 0, 0.348, 0.495], ["Ge", "2a", 0, 0.679, 0.99], ["S", "2a", 0, 0.351, 0.894], ["S", "2a", 0, 0.699, 0.338], ["S", "4b", 0.226, 0.844, 0.859]]}}, "measured": ["Measured at an unlisted temperature: a = 7.692 Å, b = 6.555 Å and c = 6.299 Å (Parthé et al., Acta Crystallographica B 25, 1164, 1969; COD 2107119). The relaxed volume is 0.3% smaller. In the measured cell, the relaxed fractional coordinates put every atom within 0.07 Å of its measured place."], "notes_on_the_results": {"notes": ["Relaxed Cu₂CdGeS₄: space group Pmn2_1, 16 atoms in the primitive cell, 19.79 Å³ per atom, 4.62 g/cm³", "Neighbours: Cu has 4 S (2 at 2.29 and 2 at 2.31 Å) [CuS₄ tetrahedron, angles 103 to 115°]. Cd has 4 S (1 at 2.54 and 3 at 2.55 Å) [CdS₄ tetrahedron]. Ge has 4 S (2 at 2.24 and 2 at 2.25 Å) [GeS₄ tetrahedron, angles 104 to 112°]. S1 has 1 Ge at 2.25 Å, 2 Cu at 2.31 Å and 1 Cd at 2.55 Å. S2 has 1 Ge at 2.25 Å, 2 Cu at 2.29 Å and 1 Cd at 2.54 Å. S3 has 1 Ge at 2.24 Å, 2 Cu at 2.29 and 2.31 Å and 1 Cd at 2.55 Å. The shortest Cu–Cd distance is 3.71 Å, Cu–Ge 3.76 Å, Cd–Ge 3.82 Å and Cu–Cu 3.84 Å.", "Formation energy: −0.521 eV per atom, from fcc Cu (space group Fm-3m), hcp Cd (space group P6_3/mmc), Ge (space group Fd-3m) and orthorhombic S₈ (space group Fddd).", "Magnetism: no moments survive from a start with parallel spins.", "Band gap (r²SCAN): 0.81 eV, direct, at Γ."]}, "run_times": {"this_calculation": ["r²SCAN single point (16 atoms, 36 k-points, spin-polarised): 7 s on 16 vCPUs (AMD EPYC).", "r²SCAN single point, 2 runs (16 atoms): 37 s (120 k-points) and 46 s (128 k-points) on 4 vCPUs (Intel Xeon 6975P-C).", "r²SCAN relaxation (16 atoms, 72 k-points, 4 steps): 25 s on 4 vCPUs (AMD EPYC 9R45).", "r²SCAN single point with band energies, 2 runs (16 atoms, 72 k-points): 19 s (bands at 4 k-points) and 41 s (bands at 95 k-points) on 4 vCPUs (AMD EPYC 9R45).", "Together these used 13 vCPU-minutes."]}}